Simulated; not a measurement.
{"material": "amorphous SiO₂/largely crystalline HfO₂ with an oxide layer of 75% Tb and 25% Ti", "family": "dipole layers between amorphous silica and largely crystalline hafnia", "design": {"dopant": "Ti", "codopant": "Tb", "share": 75}, "added_cations_1e14_per_cm2": {"Tb": 5.44, "Ti": 1.81}, "method": "Learned potentials made this structure. NEP89 quenched the two films, and PET-MAD relaxed them, and then, with every mass set to 25 u, melted the middle of the stack at 5000 K, held it at 3200 K for 4.5 ps, cooled it to 1400 K in 9 ps and then to 100 K, and relaxed it. r²SCAN in our DFT code at 500 eV (PAW, Γ point, dipole correction) then relaxed it for up to 12 steps, towards 0.12 eV/Å. Atoms tagged 0 stayed where the potentials put them, and those tagged 2 moved as one body. The undoped stacks' and crystalline oxides' values were calculated beforehand in our DFT code, with the same PAW files. A threshold shift is the vacuum step of a blank, which is the same stack with a layer of HfO₂, less this stack's. The learned potential is poor for open 4f shells, so it melted Y in place of Tb, and only the DFT relaxation tells the two apart. There Tb is trivalent, with its 4f electrons held in the core, so their levels are left out of the gap.", "check_against_measurements": "This method missed its check: for six elements, differences between mean shifts were 0.32 V off, where 0.25 was allowed and predicting no change gives 0.44. That supports a large change's direction, and not its size. The other quantities are unchecked. No measured shift was compared for Tb. Measured with Ti alone, in other stacks: about +0.25 V for 1 nm of its oxide (Maeng et al., Applied Physics Letters 96, 082905, 2010).", "limits": "There is no silicon channel, gate metal or fixed charge, and the layer was put at the interface by hand. The potentials have no explicit long-range electrostatics. PET-MAD's energies favour large dipoles more than r²SCAN's do, so it probably exaggerates differences between layers. The slab's free faces can set its gap. The melt's height is fixed by an assumed volume for each oxide, which the added thickness mostly repeats.", "note": "This is one small glass. Its step scatters from glass to glass by 0.6 to 1.2 V, depending on the layer, so only the mean of many is a prediction. A state's shares are as our DFT code divides it among the atoms, and another division would give other shares.", "caution": "Some of these results are doubtful; see the notes after them.", "zero_of_the_shifts": "The blank only adds HfO₂ to HfO₂, which should shift nothing, yet its vacuum step lies 0.26 ± 0.05 V from that of the stack with no layer, for an unknown cause. So the zero of these shifts is unsure by about that much, and those from the blank were mostly more negative than the measured ones. This layer's mean shift is negative from the blank and positive from the stack with no layer, so the calculation doesn't show which way it moves a threshold.", "threshold_shift_of_all_cells_V": {"mean": -0.257, "standard_error": 0.068, "cells": 128, "mean_from_the_stack_with_no_layer": 0.008}, "r2SCAN": {"vacuum_step_hafnia_less_silica_eV": 1.094, "slab_gap_eV": 1.028, "highest_filled_state_shares": {"O": 0.94, "Si": 0.01, "Hf": 0.03, "Tb": 0.03, "Ti": 0.0}, "lowest_empty_state_shares": {"O": 0.45, "Si": 0.55, "Hf": 0.0, "Tb": 0.0, "Ti": 0.0}, "threshold_shift_V": -2.01, "largest_force_left_eV_per_angstrom": 4.355, "dopants": {"Tb": {"effective_coordination_number": 5.44, "oxygen_bond_angstrom": 2.276, "share_of_its_oxygens_on_Si": 0.43, "share_of_its_oxygens_on_Hf": 0.6}, "Ti": {"effective_coordination_number": 3.8, "oxygen_bond_angstrom": 1.812, "share_of_its_oxygens_on_Si": 0.5, "share_of_its_oxygens_on_Hf": 0.25}}, "Si_O_Si_bridges": 40, "oxygens_on_one_Si": 15, "O_O_bonds": 0}, "structure_from_the_learned_potentials": {"cell_angstrom": [10.5, 10.5, 30.0], "elements": "O O O O O O O O O O Si O O Si O Si O Si Si Si O O Si O Si Si O O O O O O O O O Si Si Si Si O O O O Si Si Si Si O O O O O O Si O Si Si Si O Si Si O O O Si O O O O O O O O O Hf O O Hf O O O O Hf Hf O Hf Hf O O O O O O O Hf Hf Hf O O O Hf O O O O Hf O O O O O Hf Hf O O O O Hf O O O Hf Hf O O Hf Hf O O O Hf O Hf O O Hf Hf O Hf O Hf O O O Tb Ti O O Tb O Ti Tb O O O Tb O O Tb O Tb O O O O", "tags": "111111010110011001101100110001111110100000001100101011010100010101000000212212122222111121121111122112211112221212222211212122112222211111212211111111111111111111111", "positions_angstrom": [[3.213, 6.723, 13.566], [4.533, 4.55, 12.814], [9.641, 10.093, 11.289], [1.367, 0.404, 10.171], [8.804, 6.748, 11.16], [2.853, 2.627, 20.894], [4.453, 9.65, 7.079], [9.777, 0.237, 13.994], [8.537, 1.467, 6.63], [8.036, 5.709, 13.458], [3.65, 5.806, 12.359], [7.376, 3.233, 5.317], [0.946, 4.693, 7.319], [4.347, 10.204, 14.577], [5.784, 0.098, 10.864], [6.876, 3.673, 9.241], [5.668, 2.308, 6.842], [6.026, 0.512, 12.45], [2.034, 1.834, 10.255], [7.638, 4.477, 6.358], [7.64, 4.568, 10.335], [6.962, 2.115, 9.684], [7.037, 1.801, 6.103], [3.736, 7.984, 9.138], [2.507, 1.502, 15.848], [10.359, 10.266, 9.878], [4.227, 7.091, 6.731], [0.634, 2.072, 6.911], [2.06, 8.692, 7.212], [9.255, 8.079, 16.544], [4.936, 9.996, 13.096], [2.314, 5.608, 11.414], [5.736, 2.04, 12.88], [2.965, 0.646, 14.443], [0.132, 6.238, 12.962], [10.15, 5.696, 7.343], [9.065, 6.748, 12.812], [1.544, 3.213, 7.648], [5.978, 0.838, 9.49], [6.539, 0.26, 5.726], [0.088, 8.867, 9.045], [5.784, 6.479, 8.708], [7.687, 3.846, 7.856], [4.573, 2.698, 7.968], [7.836, 7.887, 17.229], [4.737, 6.957, 9.79], [0.469, 8.68, 7.463], [9.09, 5.178, 6.218], [4.73, 6.607, 11.284], [5.279, 3.87, 8.883], [7.538, 0.068, 12.756], [10.352, 9.984, 6.687], [3.109, 2.107, 11.295], [9.007, 9.909, 12.845], [9.738, 0.863, 8.818], [0.917, 5.038, 12.182], [5.798, 6.813, 7.101], [9.085, 5.399, 10.348], [4.536, 1.378, 8.924], [9.944, 0.983, 7.217], [3.575, 8.362, 7.549], [8.376, 2.606, 18.854], [6.461, 5.6, 6.272], [4.103, 8.722, 15.259], [6.073, 9.755, 6.942], [3.446, 2.845, 15.74], [9.519, 5.755, 8.836], [6.605, 8.215, 6.79], [3.15, 3.108, 7.308], [6.627, 10.364, 8.358], [1.504, 2.949, 9.236], [10.481, 7.232, 6.946], [4.621, 1.356, 22.865], [9.851, 7.923, 20.74], [1.119, 8.077, 24.255], [1.116, 9.331, 22.672], [4.74, 0.227, 19.038], [6.368, 5.492, 23.154], [6.309, 2.714, 20.559], [1.121, 6.605, 22.867], [6.367, 4.117, 24.625], [8.115, 9.333, 22.672], [9.869, 5.494, 23.155], [4.621, 2.825, 24.256], [1.491, 3.831, 13.041], [1.128, 3.771, 20.578], [9.883, 1.235, 19.312], [9.851, 5.163, 20.972], [8.118, 6.608, 22.865], [0.956, 7.73, 18.723], [2.983, 5.208, 20.975], [1.122, 4.079, 22.675], [3.534, 5.855, 16.641], [6.374, 10.497, 21.022], [4.634, 3.947, 17.038], [1.076, 8.963, 20.557], [2.745, 1.266, 19.289], [2.871, 1.678, 24.682], [2.868, 4.118, 24.633], [9.867, 10.48, 21.019], [8.164, 3.807, 20.612], [9.864, 1.679, 24.682], [2.871, 6.929, 24.683], [6.389, 7.974, 20.78], [3.866, 2.87, 18.676], [6.374, 6.517, 19.354], [1.169, 5.127, 19.141], [6.368, 9.369, 24.63], [8.119, 1.36, 22.856], [4.619, 6.607, 22.863], [2.898, 0.001, 20.954], [9.866, 0.243, 23.156], [4.506, 3.876, 20.523], [6.368, 6.926, 24.682], [9.869, 6.928, 24.681], [4.625, 9.332, 22.67], [4.616, 4.08, 22.674], [2.868, 0.243, 23.155], [4.756, 7.921, 18.823], [1.073, 2.378, 19.003], [1.118, 1.355, 22.872], [4.653, 9.187, 20.559], [4.62, 8.077, 24.254], [9.871, 2.634, 20.859], [2.869, 9.37, 24.624], [8.119, 2.827, 24.251], [6.566, 1.404, 19.102], [7.961, 5.19, 19.208], [8.119, 4.085, 22.669], [6.373, 1.676, 24.679], [8.118, 8.077, 24.256], [9.867, 4.12, 24.626], [6.371, 0.24, 23.154], [4.861, 5.155, 18.856], [1.647, 7.88, 15.833], [9.963, 6.262, 19.099], [8.148, 9.126, 20.58], [6.254, 5.24, 21.049], [1.119, 2.828, 24.259], [1.008, 10.32, 19.043], [2.87, 5.49, 23.159], [9.864, 9.37, 24.627], [8.124, 0.064, 19.123], [6.916, 9.164, 16.995], [7.97, 4.287, 17.065], [9.777, 1.531, 15.38], [5.241, 0.477, 15.622], [6.938, 6.503, 17.203], [0.455, 9.18, 17.064], [2.656, 0.551, 17.129], [3.095, 7.108, 15.367], [6.892, 3.887, 13.821], [6.026, 4.36, 15.631], [1.045, 2.022, 15.401], [6.175, 2.721, 17.622], [2.883, 6.476, 19.017], [2.88, 8.014, 20.619], [8.161, 7.782, 18.901], [4.921, 9.504, 17.201], [9.697, 5.425, 17.38], [3.366, 2.787, 13.361], [9.809, 0.759, 16.997], [8.565, 2.896, 15.167], [10.302, 4.556, 11.031], [8.962, 8.329, 13.184]]}, "structure_after_r2SCAN": {"cell_angstrom": [10.5, 10.5, 30.0], "elements": "O O O O O O O O O O Si O O Si O Si O Si Si Si O O Si O Si Si O O O O O O O O O Si Si Si Si O O O O Si Si Si Si O O O O O O Si O Si Si Si O Si Si O O O Si O O O O O O O O O Hf O O Hf O O O O Hf Hf O Hf Hf O O O O O O O Hf Hf Hf O O O Hf O O O O Hf O O O O O Hf Hf O O O O Hf O O O Hf Hf O O Hf Hf O O O Hf O Hf O O Hf Hf O Hf O Hf O O O Tb Ti O O Tb O Ti Tb O O O Tb O O Tb O Tb O O O O", "tags": "111111010110011001101100110001111110100000001100101011010100010101000000212212122222111121121111122112211112221212222211212122112222211111212211111111111111111111111", "positions_angstrom": [[3.081, 6.122, 13.437], [4.517, 4.151, 12.388], [9.18, 9.835, 11.166], [0.958, 0.63, 10.622], [8.979, 6.604, 11.229], [2.169, 2.518, 20.548], [4.453, 9.65, 7.079], [9.149, 0.107, 13.804], [8.537, 1.467, 6.63], [7.997, 5.54, 13.44], [3.548, 5.401, 12.131], [7.376, 3.233, 5.317], [0.946, 4.693, 7.319], [3.552, 9.982, 14.172], [5.837, -0.107, 10.751], [6.876, 3.673, 9.241], [5.668, 2.308, 6.842], [5.845, 0.041, 12.385], [1.766, 2.013, 10.603], [7.638, 4.477, 6.358], [7.537, 4.642, 10.323], [6.961, 2.123, 9.731], [7.037, 1.801, 6.103], [3.736, 7.984, 9.138], [1.789, 1.396, 15.44], [10.182, 10.246, 9.95], [4.227, 7.091, 6.731], [0.634, 2.072, 6.911], [2.06, 8.692, 7.212], [8.47, 8.156, 16.117], [4.313, 9.959, 12.709], [2.205, 5.229, 11.205], [5.892, 1.617, 12.784], [2.175, 0.435, 14.045], [0.159, 5.504, 12.994], [10.15, 5.696, 7.343], [9.211, 6.419, 12.875], [1.544, 3.213, 7.648], [5.978, 0.838, 9.49], [6.539, 0.26, 5.726], [0.088, 8.867, 9.045], [5.784, 6.479, 8.708], [7.687, 3.846, 7.856], [4.573, 2.698, 7.968], [7.106, 7.873, 16.89], [4.762, 6.992, 9.79], [0.469, 8.68, 7.463], [9.09, 5.178, 6.218], [4.551, 6.42, 11.216], [5.279, 3.87, 8.883], [7.035, -1.016, 12.804], [10.352, 9.984, 6.687], [3.406, 1.752, 11.015], [8.682, 9.477, 12.757], [9.738, 0.863, 8.818], [0.854, 4.462, 11.884], [5.798, 6.813, 7.101], [9.044, 5.323, 10.295], [4.536, 1.378, 8.924], [9.944, 0.983, 7.217], [3.575, 8.362, 7.549], [7.664, 2.518, 18.527], [6.461, 5.6, 6.272], [3.322, 8.548, 14.882], [6.073, 9.755, 6.942], [2.819, 2.672, 15.323], [9.519, 5.755, 8.836], [6.605, 8.215, 6.79], [3.15, 3.108, 7.308], [6.627, 10.364, 8.358], [1.504, 2.949, 9.236], [10.481, 7.232, 6.946], [3.916, 1.258, 22.533], [9.159, 7.822, 20.378], [0.414, 7.979, 23.923], [0.412, 9.233, 22.34], [4.012, 0.161, 18.695], [5.663, 5.395, 22.822], [5.605, 2.629, 20.224], [0.416, 6.508, 22.535], [5.662, 4.02, 24.293], [7.41, 9.235, 22.34], [9.164, 5.396, 22.823], [3.916, 2.728, 23.924], [1.42, 2.824, 12.086], [0.423, 3.668, 20.264], [9.198, 1.144, 18.997], [9.142, 5.061, 20.661], [7.413, 6.51, 22.533], [0.271, 7.634, 18.364], [2.292, 5.102, 20.621], [0.417, 3.982, 22.343], [2.786, 5.777, 16.406], [5.666, 10.419, 20.661], [3.964, 3.768, 16.726], [0.39, 8.883, 20.24], [2.025, 1.183, 18.947], [2.166, 1.58, 24.35], [2.163, 4.021, 24.301], [9.191, 10.374, 20.678], [7.467, 3.717, 20.303], [9.159, 1.581, 24.35], [2.166, 6.831, 24.351], [5.683, 7.888, 20.432], [3.086, 2.813, 18.289], [5.668, 6.443, 19.014], [0.428, 5.035, 18.836], [5.663, 9.271, 24.298], [7.414, 1.263, 22.524], [3.914, 6.51, 22.531], [2.187, -0.097, 20.611], [9.161, 0.145, 22.824], [3.813, 3.79, 20.199], [5.662, 6.829, 24.35], [9.164, 6.831, 24.349], [3.92, 9.234, 22.338], [3.911, 3.983, 22.342], [2.163, 0.145, 22.823], [4.036, 7.856, 18.469], [0.361, 2.288, 18.681], [0.413, 1.258, 22.54], [3.937, 9.098, 20.229], [3.915, 7.979, 23.922], [9.161, 2.538, 20.536], [2.164, 9.272, 24.292], [7.414, 2.729, 23.919], [5.888, 1.263, 18.832], [7.279, 5.136, 18.909], [7.414, 3.987, 22.337], [5.668, 1.578, 24.347], [7.413, 7.98, 23.924], [9.162, 4.023, 24.294], [5.666, 0.143, 22.822], [4.214, 5.037, 18.485], [0.861, 7.65, 15.325], [9.259, 6.194, 18.826], [7.451, 9.027, 20.261], [5.528, 5.162, 20.704], [0.414, 2.731, 23.927], [0.338, 10.231, 18.695], [2.165, 5.393, 22.827], [9.159, 9.272, 24.295], [7.452, -0.036, 18.805], [6.176, 9.17, 16.72], [7.302, 4.224, 16.835], [9.13, 1.403, 15.168], [4.461, 0.382, 15.103], [6.221, 6.478, 16.854], [-0.194, 9.013, 16.717], [1.986, 0.444, 16.721], [2.363, 6.861, 15.046], [6.653, 3.82, 13.576], [5.382, 4.168, 15.22], [0.329, 1.988, 15.132], [5.43, 2.558, 17.303], [2.183, 6.358, 18.698], [2.182, 7.914, 20.301], [7.461, 7.727, 18.537], [4.156, 9.444, 16.866], [8.971, 5.487, 17.036], [3.656, 2.221, 13.147], [9.142, 0.622, 16.759], [7.985, 2.812, 15.045], [10.137, 4.228, 10.787], [9.302, 8.024, 13.199]]}, "notes_on_the_results": {"known_limit": "Where our DFT code holds a lanthanide's 4f shell in the core, it uses pslibrary's PAW files with an added f projector. That projector was set by agreement with VASP, so a repeat in VASP isn't wholly independent. "}, "run_times": ["melt and quench of 2 cells with the learned potential PET-MAD, 64 runs (165 atoms): 2,053 to 5,616 s each on 4 vCPUs (AMD EPYC, Intel Xeon).", "r²SCAN relaxation in our DFT code, 128 runs (165 atoms): 130 to 933 s each on 16 vCPUs (AMD EPYC, Intel Xeon).", "HSE06 single point in our DFT code, 4 runs (165 atoms): 661 to 766 s each on 16 vCPUs (AMD EPYC)."]}